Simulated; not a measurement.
{"film": "Al3Ti", "face": "Al₃Ti(110)", "precursor": "Ti(N(CH3)2)2Cl2", "co_reactants": ["Al(C2H5)3"], "about": "A calculated cycle of thermal atomic layer deposition (ALD), in growth on one face of the film itself, so it says nothing of nucleation on another material. Its values are calculated, and use a measurement only where they say so. The precursor and the process may never have been tried, and volatility wasn't calculated. * marks an adsorbed species, (g) a gas and (s) a solid. Formulas show which atoms are joined, and no multiple bonds.", "caveat": "In rev-vdW-DF2's tests of this slab with Cl, CO and an adatom, a finer k-mesh than the energies' moved an energy of adsorption by up to 0.03 eV (1.9%), a wider cell (where the site was the same) by 0.007 eV (0.5%), and more held layers by 0.07 eV (4.5%), where the percentages are of those energies' mean size.", "series": ["Thermal ALD on Al₃Ti(110) with Al(C2H5)3, in which the metal's precursor changes", "Thermal ALD on Al₃Ti(110) from Ti(N(CH3)2)2Cl2, in which the co-reactant changes", "Thermal ALD from Ti(N(CH3)2)2Cl2 and Al(C2H5)3, in which the film or its face changes"], "conditions": "Ti(N(CH3)2)2Cl2 at 10 Pa for 2 s, then Al(C2H5)3 at 100 Pa for 10 s, each followed by 5 s in vacuum. Single Al(C2H5)3 units are in equilibrium with larger molecules, which are taken to land as such units with no barrier.", "method": {"slab": "The slab was cut from the crystal at rev-vdW-DF2's lattice (a = 3.833, c = 8.610 Å), and is 8.1 Å thick, with its lowest 57% of atoms held and Al outermost. In rev-vdW-DF2 it had the lowest surface energy of 23 endings of 9 low-index faces that aren't polar, each in its smallest cell, at chemical potentials midway between those of the film's equilibria with its two neighbouring solids.", "dft": "Plane-wave PAW DFT in our DFT code. Each adsorbed fragment and each step was calculated alone on a slab about 11 to 14 Å wide. Learned potentials proposed poses and paths, and rev-vdW-DF2 gave the structures and the adsorbates' harmonic vibrations. r²SCAN+rVV10, optB88-vdW and RPBE are single points on those. optB88-vdW is close kin to rev-vdW-DF2, so their agreement shows little. RPBE has no dispersion, and can leave a molecule unbound on those structures, which acts as a false barrier to its landing, so its kinetics means little for bulky precursors.", "network": "The steps were listed by rule: the loss of each ligand, the scissions of small fragments, chosen transfers of H and of ligands, and the ways to volatile products. A step outside that list may be faster. A metal complex or silane that any of our cycles doses is taken only in the pose in which it lands, even where a step makes it on the face. Some have a form that is lower by 0.2 to about 2 eV, so such a step can be far too slow. A larger ligand breaks down only by the one or two routes that a rough search with the learned potential PET-MAD found easiest, and takes H in one order. That choice matters: for one Ru precursor, adding other cycles' carbon fragments cut the growth 7 to 600 times, and the precursor's own deposition thousands of times. The co-reactant by itself runs on all this cycle's steps, which depend on the precursor's ligands, so its own deposit, and whether growth counts as self-limited, can differ greatly between cycles on one face.", "rates": "Harmonic transition-state theory, on the adsorbates' own modes less a saddle's lowest, with those under 50 cm⁻¹ raised to that, and ideal gases with their full entropy. There's no tunnelling, and equivalent paths count once. Diffusion and a molecule's landing in its adsorbed state are assumed to have no barrier. An atom joins or leaves a solid, with no barrier, as a bare adatom. On a flat face a lone one usually lies well above the solid, so the last ligand may leave more easily at a real step or island. A metal atom can also do so with one of the face's O, as at a kink, and in a further run with one halogen. Either can give etching, which may or may not be real. Where DFT's layers of a compound film's own elements, or of Al or Zn, gather into islands, atoms also pass straight between those and the solids, which can speed etching as well as growth, though a step's values are a lone adatom's. Other atoms first have to leave theirs.", "simulation": "Our own mean-field rate equations, with 15 sites a nm² and nothing fitted to measurements, ran from the clean face for up to 100 cycles. Residues can go on building up for thousands, so even a growth that isn't marked as still changing may later fall, or stop. By-products never return, one with a metal, Si or B but no C or H leaves no faster than its vapour pressure in that functional allows (where it isn't also a reactant, and the calculated solids and 100 Pa of O2 can make it up; RPBE's is often many powers of ten above the others', and can give false etching), and the face keeps its structure. In a cycle, residues stay on top and block the face, and a solid that their chemical potentials favour is only noted. The precursor was also run by itself, on the steps that all its cycles on this face share, and once more with its metal's carbides, nitrides, oxides and phosphides free to grow and one atomic layer of the film within reach. Any carbon of its own can also become graphite, with no barrier, in a third such run, and in no other. In those three its own O, and its N except on a nitride, are crowded as its other fragments are. No other solid has a surface of its own, so the model can miss the growth of an oxide that ends a real window. The cycles ended sooner only where they repeated exactly, or were very slow to integrate. Any others are marked as still changing if their deposit varied by over 5% plus 0.005 atoms a nm² in the last 30, unless they swing. A swing's mean can depend on the time steps. The metal and each calculated compound of the film's two elements can grow, with no barrier to nucleation or to mixing, though a bare metal atom reaches a compound only through its pure solid, and one atomic layer of the earlier film can react in each cycle, or in the whole of a reactant's run by itself. Many windows rest on that depth. Bare foreign adatoms that are under 1e-20 a site name no solid, unless the face also holds islands of them, or bare carbon chains.", "crowding": "A fragment's binding weakens as in DFT's layers of it, or of one with the same two or more atoms other than H, and steeply beyond the densest, which a small cell can make too sharp for a large ligand. Any other, and NH3, is raised by the layer's spreading pressure times its van der Waals footprint, and if it's volatile by at most its binding. Any attraction in DFT's layers is left out, unless single atoms gather into islands. A gas with a calculated vapour pressure counts as volatile above 1e-4 Pa, a sharp switch that can itself start or stop the growth. Only this cycle's own layers lend their curves, so another cycle on this face may crowd the same fragment differently. A molecule that may lie on top of the layer takes almost no room, so one that evaporates slowly can pile up past a layer. A metal complex's saddle is raised as its reactants are, and any other by the mean of its two sides. There are no hydrogen bonds between unlike species, so NH3 and H2O are hindered too much. In 5678 of our rev-vdW-DF2 calculations of a fragment or a saddle in a layer of another, made after this rule was chosen, the mean rise was 0.52 eV, and 0.80 eV by this rule, whose mean error was 0.50 eV (77% of the rises' mean size). 40% of those layers were of O, CO, Cl or F, and 75% on pure metals. A full layer can jam, since a step's products need their whole size in it, which can give a false lack of growth. Growth can be very sensitive to those sizes: making one residue 7% smaller cut one cycle's a hundredfold, and giving fragments that differ only in H their own sizes, in place of one, moved some onsets by over 200 K, in several functionals alike. The model also assumes that H crowds only H, that bare metal atoms crowd only each other, that a co-reactant's own O, N, halogen, Si, B, Al or Zn species crowd only each other (but for O beside a halide or oxide precursor), and that all the rest crowd each other. In DFT's layers those groups do crowd each other. The assumption stands in for a real layer's defects and for reactions on top of it, so the groups' amounts can add up to more than a real face holds. One further run has a single group. Where a layer was calculated in two cells, and its lone fragment binds more strongly in the wider one than in the narrower, that gain is left out, as is any smaller repulsion."}, "checks_against_measurements": ["This model missed our pass mark against published processes (70% of each outcome right, and temperatures within 50 K, better than guessing their median and 75% in order). So did an earlier version, whose cases guided its changes. It ran at its own doses, on flat faces, and is fitted to no case, but wasn't built blind to any. Growth counted, self-limited or not, at any temperature that the paper tried, unless one foreign solid stayed favoured. The figures are rev-vdW-DF2's. Its new cases are too few for a pass. Of 6 processes that grew the metal, it grew it in 3, but all of those are just old cases with one more dose. In 6 that grew an oxide or a nitride, it grew no metal, but nothing else either. For 7 precursors, its temperatures of decomposition were a mean 219 K from the published ones (42% of the absolute temperature; +162 K with its sign), or 120 K (23%; +40 K) if their carbon can become graphite, against 85 K for guessing their median. Many of the published ones are only upper bounds, and one is disputed. On the old cases, which are no test of the changes, it grew the metal in 19 of the 24 that did (RPBE in 4, and rev-vdW-DF2 in 2 if every adsorbate crowds every other), and wrongly in 3 of the 11 that didn't. It was off by 78 K (16%; +58 K) in 18 lowest reported temperatures of growth, against 47 K for guessing, and by 267 K (50%; +255 K) in 8 of decomposition, or 126 K (24%; +37 K) with graphite, against 86 K. Temperatures outside 50 to 650 °C count as those ends, and without graphite 9 of the 15 precursors didn't decompose below 650 °C. Most of the processes that grew the metal burn the ligands of Ru, Rh or Ir, and none confirms the model's growth from a chloride, or of a silicide or an aluminide.", "Against the tabulated enthalpies of 26 whole reactions of 12 precursors (halides, carbonyls and RuO₄), for each molecule of precursor, the mean absolute error was 1.57 eV (47% of the mean size) in rev-vdW-DF2, 1.59 (47%) in r²SCAN+rVV10, 1.94 (57%) in optB88-vdW and 1.76 (52%) in RPBE. Every one was too far uphill in every method, so the methods' spread doesn't show this error. VASP repeated three of them in all but RPBE, and was a further 0.05 to 0.36 eV uphill (2% to 13% of the error). In rev-vdW-DF2, 93 differences between them of over 0.3 eV (5.1 on average) were 15% off, and 95% had the right sign. So rev-vdW-DF2 missed our pass mark (0.5 eV and 15%). For 3 that burn two precursors' ligands, the mean absolute error was 5.53 eV (8.9% of the mean size) in rev-vdW-DF2, 4.46 (7.1%) in r²SCAN+rVV10, 5.67 (9.1%) in optB88-vdW and 4.88 (7.8%) in RPBE. So rev-vdW-DF2 missed our pass mark (the same).", "Against 15 barriers of small molecules on Ru, Rh, Ir and NiAl, derived from measurements (three are those of functionals that match molecular beams, one of them RPBE), the mean absolute error was 0.41 eV (46% of the mean size) in rev-vdW-DF2, 0.50 (55%) in r²SCAN+rVV10, 0.35 (39%) in optB88-vdW and 0.16 (18%) in RPBE. On average rev-vdW-DF2 put the 7 from the gas 0.56 eV (77%) too low, the 5 splittings on the surface 0.29 eV (31%) too low and the 3 recombinations 0.28 eV (22%) too high. In rev-vdW-DF2, 29 differences between them of over 0.2 eV (0.87 on average) were 58% off, and 86% had the right sign. So rev-vdW-DF2 missed our pass mark (0.2 eV and 25%, with differences under 50% off and 85% right in sign). RPBE met it. Trends between faces are barely tested. No measured case had a halogen, a precursor or a large ligand, or was on Mo or a silicide.", "Against 9 binding energies of H, O and small molecules on Ru, Rh and Ir, derived from measurements, the mean absolute error was 0.33 eV (29% of the mean size) in rev-vdW-DF2, 0.49 (43%) in r²SCAN+rVV10, 0.33 (29%) in optB88-vdW and 0.29 (25%) in RPBE. In rev-vdW-DF2, all of them were too strong. RPBE's error is mostly that of NH₃ and two alkanes, which it binds too weakly or not at all. In rev-vdW-DF2, 7 differences between them of over 0.2 eV (0.61 on average) were 25% off, and 100% had the right sign. So rev-vdW-DF2 missed our pass mark (0.2 eV and 25%, with differences under 50% off and 85% right in sign). Trends between faces are barely tested. No measured case had a halogen, a precursor or a large ligand, or was on Mo or a compound."], "this_network": {"fragments": 72, "steps": {"with a saddle": 115, "with no saddle on their lowest proposed path": 3, "with an estimated top": 4, "dropped, since a fragment of theirs falls apart by itself": 1}, "layers": 17}, "how_steps_are_given": "Each functional's list is the reaction energy and the barrier (electronic, in eV), and log10 of the rate constant per second at 200, 300 and 400 °C. All are for the bare face, and count from reactants that lie apart, so crowding changes them. A rate is the constant times each reactant's coverage, and a landing's is for one site at its dose's pressure. The bonds and the prefactor are rev-vdW-DF2's, and the prefactor goes with the electronic barrier at 300 °C. The lists of fastest steps rank only scissions, chosen transfers and desorption, and not additions or most other reverse steps, which may be faster.", "cycle": {"simulation": "rev-vdW-DF2's at 400 °C", "outcome": "the cycles deposit an excess of the co-reactant's metal, with solid C favoured; the co-reactant by itself, from the clean face, goes on depositing its own metal; the precursor by itself deposits more if its residues can form TiC", "route": "A closed route for one unit of film, which doesn't run at any useful rate. It's pieced together from the commonest steps in any of that simulation's cycles, with a preference for taking up a co-reactant and for ordinary by-products.", "net": {"reaction": "Ti(N(CH3)2)2Cl2(g) + 11/3 Al(C2H5)3(g) → Al3Ti(s) + 2/3 AlCl3(g) + 2 CH3NCH2(g) + 11 C2H4(g) + 13/2 H2(g)", "electronic energy, and free energy at 200, 300 and 400 °C with each gas at 1 bar, in eV": {"rev-vdW-DF2": [12.3, 0.93, -1.04, -3.0], "r²SCAN+rVV10": [13.7, 2.33, 0.36, -1.6], "optB88-vdW": [12.63, 1.26, -0.71, -2.67], "RPBE": [10.6, -0.77, -2.74, -4.7]}, "agreement": "The functionals disagree on the sign at 300 °C, where they differ by up to 3.10 eV, or 256% of its mean size.", "by_other_methods": {"about": "Enthalpy at 298 K, partly from measurement. The gases and the solid's free atoms are in each method, in Gaussians, with rev-vdW-DF2's vibrations. The atoms condense by their elements' measured enthalpies of sublimation (CRC Handbook, 2000), and a compound forms from its elements in rev-vdW-DF2. It has no spin–orbit coupling, whose lowering of a heavy atom would put deposition further downhill. No rate or simulation uses it. Against the tabulated enthalpies of 12 reductions of gaseous halides and oxides by H₂, the mean absolute error was 0.46 eV (20% of the mean size) in ωB97M-V, 0.55 (23%) in ωB97M(2) and 0.35 (15%) in CCSD(T). So ωB97M-V missed our pass mark (0.5 eV and 15%). On the 26 reactions by which the slabs' methods were checked, the mean absolute error was 0.72 eV (21% of the mean size) in ωB97M-V, 0.85 (25%) in ωB97M(2) and 0.32 (9.4%) in CCSD(T). On the 3 that burn ligands, the mean absolute error was 1.68 eV (2.7% of the mean size) in ωB97M-V, 1.68 (2.7%) in ωB97M(2) and 0.32 (2.1%) in CCSD(T) (on the 1 that gave a value). No scored case had Rh or Ir.", "enthalpy_at_25_°C_eV": {"CCSD(T)": 10.29, "ωB97M-V": 10.63, "ωB97M(2)": 11.02}}}, "doses": [{"dose": "Ti(N(CH3)2)2Cl2", "sum": "Ti(N(CH3)2)2Cl2(g) + 11/3 Al* → Al3Ti(s) + 2/3 AlCl3(g) + 2 CH3NCH2(g) + H2(g)", "steps": [{"step": "Ti(N(CH3)2)2Cl2(g) → Ti(N(CH3)2)2Cl2*", "rev-vdW-DF2": [-2.17, 0.0, 3.7, 3.7, 3.7], "r²SCAN+rVV10": [-2.3, 0.0, 3.7, 3.7, 3.7], "optB88-vdW": [-2.23, 0.0, 3.7, 3.7, 3.7], "RPBE": [-0.17, 0.0, -4.1, -4.2, -4.2]}, {"step": "Ti(N(CH3)2)2Cl2* → Ti(N(CH3)2)Cl2* + N(CH3)2*", "rev-vdW-DF2": [-0.13, 0.66, 6.9, 8.1, 8.9], "r²SCAN+rVV10": [-0.13, 0.7, 6.4, 7.7, 8.6], "optB88-vdW": [-0.13, 0.66, 6.9, 8.1, 8.9], "RPBE": [-0.45, 0.53, 8.3, 9.2, 9.9], "bonds_at_the_saddle": "Ti–N 3.33 Å", "log10_prefactor": 13.9}, {"step": "Ti(N(CH3)2)Cl2* → TiCl2* + N(CH3)2*", "rev-vdW-DF2": [0.17, 0.92, 3.2, 4.9, 6.1], "r²SCAN+rVV10": [0.06, 0.85, 4.0, 5.5, 6.6], "optB88-vdW": [0.19, 0.91, 3.3, 5.0, 6.2], "RPBE": [0.08, 0.85, 4.0, 5.5, 6.6], "bonds_at_the_saddle": "Ti–N 3.23 Å", "log10_prefactor": 13.0}, {"step": "N(CH3)2* → CH3NCH2* + H*", "times": "2", "rev-vdW-DF2": [0.84, 1.24, 1.4, 3.4, 4.8], "r²SCAN+rVV10": [0.94, 1.33, 0.4, 2.6, 4.1], "optB88-vdW": [0.82, 1.31, 0.6, 2.8, 4.3], "RPBE": [1.16, 1.48, -1.1, 1.3, 3.1], "bonds_at_the_saddle": "C–H 1.60 Å", "log10_prefactor": 14.3}, {"step": "CH3NCH2* → CH3NCH2(g)", "times": "2", "rev-vdW-DF2": [1.36, 1.36, 4.2, 6.6, 8.2], "r²SCAN+rVV10": [1.42, 1.42, 3.6, 6.1, 7.8], "optB88-vdW": [1.43, 1.43, 3.5, 6.0, 7.8], "RPBE": [0.39, 0.39, 13.0, 13.1, 13.1], "log10_prefactor": 18.6}, {"step": "TiCl2* → TiCl* + Cl*", "rev-vdW-DF2": [0.64, 0.84, 4.1, 5.6, 6.7], "r²SCAN+rVV10": [0.57, 0.79, 4.5, 6.0, 7.0], "optB88-vdW": [0.64, 0.84, 4.1, 5.6, 6.7], "RPBE": [0.4, 0.66, 5.9, 7.2, 8.0], "bonds_at_the_saddle": "Ti–Cl 3.15 Å", "log10_prefactor": 13.0}, {"step": "TiCl* → Ti* + Cl*", "rev-vdW-DF2": [0.92, 0.99, 1.9, 3.7, 5.0], "r²SCAN+rVV10": [1.03, 1.12, 0.5, 2.6, 4.0], "optB88-vdW": [0.92, 0.97, 2.1, 3.9, 5.2], "RPBE": [1.07, 1.11, 0.6, 2.7, 4.1], "bonds_at_the_saddle": "Ti–Cl 3.93 Å", "log10_prefactor": 12.4}, {"step": "Al* + Cl* → AlCl*", "times": "2/3", "rev-vdW-DF2": [-0.28, 0.4, 8.4, 9.2, 9.7], "r²SCAN+rVV10": [-0.35, 0.49, 7.5, 8.4, 9.0], "optB88-vdW": [-0.28, 0.39, 8.5, 9.2, 9.7], "RPBE": [-0.33, 0.39, 8.5, 9.2, 9.7], "bonds_at_the_saddle": "Al–Cl 2.77 Å", "log10_prefactor": 12.7}, {"step": "AlCl* + Cl* → AlCl2*", "times": "2/3", "rev-vdW-DF2": [-0.34, 0.02, 12.2, 12.2, 12.2], "r²SCAN+rVV10": [-0.35, 0.05, 11.9, 12.0, 12.0], "optB88-vdW": [-0.34, 0.02, 12.2, 12.2, 12.3], "RPBE": [-0.27, 0.07, 11.7, 11.8, 11.9], "bonds_at_the_saddle": "Al–Cl 3.19 Å", "log10_prefactor": 12.4}, {"step": "AlCl2* + Cl* → AlCl3*", "times": "2/3", "rev-vdW-DF2": [-0.2, 0.04, 11.8, 11.9, 11.9], "r²SCAN+rVV10": [-0.23, 0.05, 11.6, 11.7, 11.8], "optB88-vdW": [-0.22, 0.03, 11.8, 11.9, 11.9], "RPBE": [-0.14, 0.11, 11.0, 11.2, 11.4], "bonds_at_the_saddle": "Al–Cl 3.10 Å", "log10_prefactor": 12.2}, {"step": "AlCl3* → AlCl3(g)", "times": "2/3", "rev-vdW-DF2": [2.06, 2.06, -4.8, -1.2, 1.4], "r²SCAN+rVV10": [2.14, 2.14, -5.7, -1.9, 0.8], "optB88-vdW": [2.05, 2.05, -4.6, -1.0, 1.5], "RPBE": [1.22, 1.22, 4.2, 6.3, 7.7], "log10_prefactor": 17.0}, {"step": "2 H* → H2*", "note": "Its top is the highest of several saddles.", "rev-vdW-DF2": [0.25, 0.7, 6.2, 7.6, 8.6], "r²SCAN+rVV10": [0.32, 0.78, 5.4, 7.0, 8.1], "optB88-vdW": [0.21, 0.68, 6.4, 7.8, 8.8], "RPBE": [-0.02, 0.54, 7.9, 9.1, 9.9], "bonds_at_the_saddle": "H–H 0.78 Å", "log10_prefactor": 13.8}, {"step": "H2* → H2(g)", "rev-vdW-DF2": [0.05, 0.05, 11.3, 11.2, 11.1], "r²SCAN+rVV10": [0.05, 0.05, 11.3, 11.2, 11.2], "optB88-vdW": [0.06, 0.06, 11.1, 11.1, 11.0], "RPBE": [-0.01, 0.0, 11.9, 11.8, 11.6], "log10_prefactor": 11.7}, {"step": "Ti* → Ti(s)", "reaction_energy_eV": {"rev-vdW-DF2": -0.8, "r²SCAN+rVV10": -0.58, "optB88-vdW": -0.79, "RPBE": -0.67}}, {"step": "1/2 Ti(s) + Al* → 1/2 TiAl2(s)", "times": "2", "reaction_energy_eV": {"rev-vdW-DF2": -0.69, "r²SCAN+rVV10": -0.79, "optB88-vdW": -0.66, "RPBE": -0.66}}, {"step": "TiAl2(s) + Al* → Al3Ti(s)", "reaction_energy_eV": {"rev-vdW-DF2": -0.32, "r²SCAN+rVV10": -0.39, "optB88-vdW": -0.29, "RPBE": -0.32}}]}, {"dose": "Al(C2H5)3", "sum": "11/3 Al(C2H5)3(g) → 11/3 Al* + 11 C2H4(g) + 11/2 H2(g)", "steps": [{"step": "Al(C2H5)3(g) → Al(C2H5)* + 2 C2H5*", "times": "11/3", "note": "No minimum was found for Al(C2H5)3*, whose pieces stand for it.", "rev-vdW-DF2": [-1.29, 0.0, 4.9, 4.8, 4.8], "r²SCAN+rVV10": [-1.32, 0.0, 4.9, 4.8, 4.8], "optB88-vdW": [-1.29, 0.0, 4.9, 4.8, 4.8], "RPBE": [-0.41, 0.0, 4.8, 4.3, 3.9]}, {"step": "Al(C2H5)* → Al* + C2H5*", "times": "11/3", "rev-vdW-DF2": [0.48, 1.06, 1.4, 3.3, 4.7], "r²SCAN+rVV10": [0.59, 1.08, 1.2, 3.1, 4.5], "optB88-vdW": [0.45, 1.06, 1.3, 3.3, 4.6], "RPBE": [0.52, 1.23, -0.4, 1.8, 3.4], "bonds_at_the_saddle": "Al–C 2.48 Å", "log10_prefactor": 12.6}, {"step": "C2H5* → C2H4* + H*", "times": "11", "rev-vdW-DF2": [0.53, 1.28, 0.5, 2.6, 4.1], "r²SCAN+rVV10": [0.55, 1.33, -0.1, 2.1, 3.7], "optB88-vdW": [0.56, 1.34, -0.2, 2.0, 3.6], "RPBE": [0.93, 1.48, -1.6, 0.9, 2.7], "bonds_at_the_saddle": "C–H 1.63 Å", "log10_prefactor": 13.9}, {"step": "C2H4* → C2H4(g)", "times": "11", "rev-vdW-DF2": [0.48, 0.48, 12.0, 12.8, 13.1], "r²SCAN+rVV10": [0.52, 0.52, 11.6, 12.5, 13.1], "optB88-vdW": [0.5, 0.5, 11.8, 12.6, 13.1], "RPBE": [-0.17, 0.0, 13.0, 13.1, 13.1], "log10_prefactor": 17.0}, {"step": "2 H* → H2*", "times": "11/2", "values": "as above"}, {"step": "H2* → H2(g)", "times": "11/2", "values": "as above"}]}]}, "competing_reactions": {"fastest_steps_of_each_reactant_and_ligand": {"Ti(N(CH3)2)2Cl2*": [{"step": "Ti(N(CH3)2)2Cl2* → Ti(N(CH3)2)2Cl* + Cl*", "rev-vdW-DF2": [0.16, 0.53, 7.7, 8.7, 9.4], "r²SCAN+rVV10": [0.16, 0.5, 8.1, 9.0, 9.6], "optB88-vdW": [0.15, 0.52, 7.8, 8.8, 9.4], "RPBE": [-0.15, 0.4, 9.1, 9.8, 10.4], "bonds_at_the_saddle": "Ti–Cl 3.40 Å", "log10_prefactor": 13.3}, {"step": "Ti(N(CH3)2)2Cl2* → Ti(N(CH3)2)Cl2* + N(CH3)2*", "values": "as above"}, {"step": "Ti(N(CH3)2)2Cl2* + Al(C2H5)2* → Ti(N(CH3)2)2Cl* + Al(C2H5)2Cl*", "rev-vdW-DF2": [0.14, 0.63, 5.7, 6.9, 7.7], "r²SCAN+rVV10": [0.16, 0.6, 6.0, 7.1, 7.9], "optB88-vdW": [0.12, 0.6, 6.0, 7.1, 7.9], "RPBE": [-0.07, 0.74, 4.5, 5.9, 6.8], "bonds_at_the_saddle": "Ti–Cl 3.63 Å, Cl–Al 2.45 Å", "log10_prefactor": 12.4}, {"step": "Ti(N(CH3)2)2Cl2* → Ti(N(CH3)2)2Cl2(g)", "rev-vdW-DF2": [2.17, 2.17, -0.5, 3.3, 6.0], "r²SCAN+rVV10": [2.3, 2.3, -1.9, 2.2, 5.0], "optB88-vdW": [2.23, 2.23, -1.2, 2.8, 5.5], "RPBE": [0.17, 0.17, 13.0, 13.1, 13.1], "log10_prefactor": 22.4}], "N(CH3)2*": [{"step": "N(CH3)2* → CH3NCH2* + H*", "values": "as above"}], "C2H5*": [{"step": "C2H5* → CH3CH* + H*", "rev-vdW-DF2": [0.23, 1.03, 3.0, 4.6, 5.7], "r²SCAN+rVV10": [0.23, 1.01, 3.2, 4.7, 5.9], "optB88-vdW": [0.26, 1.13, 1.9, 3.7, 5.0], "RPBE": [0.58, 1.39, -0.8, 1.5, 3.1], "bonds_at_the_saddle": "C–H 1.70 Å", "log10_prefactor": 13.6}, {"step": "C2H5* → C2H4* + H*", "values": "as above"}, {"step": "C2H5* → CH2* + CH3*", "rev-vdW-DF2": [0.15, 1.63, -3.5, -0.7, 1.4], "r²SCAN+rVV10": [0.12, 1.63, -3.5, -0.6, 1.4], "optB88-vdW": [0.11, 1.68, -4.1, -1.1, 1.0], "RPBE": [0.33, 1.9, -6.3, -3.0, -0.6], "bonds_at_the_saddle": "C–C 2.20 Å", "log10_prefactor": 13.7}]}, "the_precursor_alone": {"about": "One dose and purge of the precursor on the clean face at 400 °C, in rev-vdW-DF2's simulation.", "gases_given_off_less_taken_up_per_nm2": {"H2(g)": 18, "CH3NCH2(g)": 12, "Ti(N(CH3)2)2Cl2(g)": -8.0, "TiCl4(g)": 3.9, "AlCl(g)": 0.12, "AlCl3(g)": 0.096, "TiCl3(g)": 0.038}, "left_on_each_nm2": {"C*": 7.1, "N*": 3.9, "C2*": 0.34}, "one_of_its_routes": "1/4 Al3Ti(s) + Ti(N(CH3)2)2Cl2(g) → 3/4 TiAl(s) + 1/2 TiCl4(g) + 2 CH3NCH2(g) + H2(g)", "steps": [{"step": "Ti(N(CH3)2)2Cl2(g) → Ti(N(CH3)2)2Cl2*", "values": "as above"}, {"step": "Ti(N(CH3)2)2Cl2* → Ti(N(CH3)2)2Cl* + Cl*", "times": "1/2", "values": "as above"}, {"step": "Ti(N(CH3)2)2Cl2* → Ti(N(CH3)2)Cl2* + N(CH3)2*", "times": "1/2", "values": "as above"}, {"step": "Ti(N(CH3)2)2Cl* → Ti(N(CH3)2)Cl* + N(CH3)2*", "times": "1/2", "rev-vdW-DF2": [0.09, 0.87, 3.9, 5.5, 6.6], "r²SCAN+rVV10": [-0.03, 0.84, 4.2, 5.7, 6.8], "optB88-vdW": [0.12, 0.84, 4.2, 5.7, 6.8], "RPBE": [-0.05, 0.74, 5.3, 6.6, 7.6], "bonds_at_the_saddle": "Ti–N 3.06 Å", "log10_prefactor": 13.1}, {"step": "Ti(N(CH3)2)Cl2* → TiCl2* + N(CH3)2*", "times": "1/2", "values": "as above"}, {"step": "Ti(N(CH3)2)Cl* → TiCl* + N(CH3)2*", "times": "1/2", "rev-vdW-DF2": [0.43, 0.94, 2.5, 4.3, 5.4], "r²SCAN+rVV10": [0.37, 0.95, 2.5, 4.2, 5.4], "optB88-vdW": [0.43, 0.96, 2.3, 4.1, 5.3], "RPBE": [0.24, 1.03, 1.6, 3.5, 4.8], "bonds_at_the_saddle": "Ti–N 2.65 Å", "log10_prefactor": 12.5}, {"step": "N(CH3)2* → CH3NCH2* + H*", "times": "2", "values": "as above"}, {"step": "CH3NCH2* → CH3NCH2(g)", "times": "2", "values": "as above"}, {"step": "TiCl* → Ti* + Cl*", "times": "1/2", "values": "as above"}, {"step": "TiCl2* + Cl* → TiCl3*", "times": "1/2", "rev-vdW-DF2": [-0.28, 0.08, 11.4, 11.6, 11.7], "r²SCAN+rVV10": [-0.3, 0.08, 11.5, 11.6, 11.7], "optB88-vdW": [-0.28, 0.07, 11.5, 11.7, 11.8], "RPBE": [-0.18, 0.13, 11.0, 11.2, 11.4], "bonds_at_the_saddle": "Ti–Cl 3.31 Å", "log10_prefactor": 12.3}, {"step": "TiCl3* + Cl* → TiCl4*", "times": "1/2", "rev-vdW-DF2": [-0.41, 0.15, 10.8, 11.0, 11.2], "r²SCAN+rVV10": [-0.31, 0.2, 10.3, 10.7, 10.9], "optB88-vdW": [-0.4, 0.14, 11.0, 11.2, 11.4], "RPBE": [-0.24, 0.17, 10.6, 10.9, 11.1], "bonds_at_the_saddle": "Ti–Cl 4.12 Å", "log10_prefactor": 12.4}, {"step": "TiCl4* → TiCl4(g)", "times": "1/2", "rev-vdW-DF2": [2.34, 2.34, -6.8, -2.7, 0.2], "r²SCAN+rVV10": [2.47, 2.47, -8.2, -3.8, -0.7], "optB88-vdW": [2.37, 2.37, -7.2, -3.0, 0.0], "RPBE": [1.07, 1.07, 6.7, 8.5, 9.7], "log10_prefactor": 17.9}, {"step": "2 H* → H2*", "values": "as above"}, {"step": "H2* → H2(g)", "values": "as above"}, {"step": "Ti* → Ti(s)", "times": "1/2", "values": "as above"}, {"step": "1/2 Al3Ti(s) → 1/2 TiAl(s) + Al*", "times": "1/2", "reaction_energy_eV": {"rev-vdW-DF2": 0.42, "r²SCAN+rVV10": 0.49, "optB88-vdW": 0.39, "RPBE": 0.41}}, {"step": "Ti(s) + Al* → TiAl(s)", "times": "1/2", "reaction_energy_eV": {"rev-vdW-DF2": -0.86, "r²SCAN+rVV10": -0.98, "optB88-vdW": -0.83, "RPBE": -0.83}}]}, "by_thermodynamics": {"about": "Each reactant's most favourable overall reaction by itself or with the film, whatever its rate, among the calculated solids and this network's gases, by rev-vdW-DF2's free energy at 300 °C.", "Ti(N(CH3)2)2Cl2": {"reaction": "3 Al3Ti(s) + Ti(N(CH3)2)2Cl2(g) → 2/3 AlCl3(s) + 2 AlN(s) + 4 TiC(s) + 19/3 Al(s) + 6 H2(g)", "electronic energy, and free energy at 200, 300 and 400 °C with each gas at 1 bar, in eV": {"rev-vdW-DF2": [-6.09, -9.66, -10.12, -10.59], "r²SCAN+rVV10": [-6.3, -9.87, -10.33, -10.8], "optB88-vdW": [-6.76, -10.32, -10.78, -11.26], "RPBE": [-2.84, -6.4, -6.86, -7.34]}, "agreement": "The functionals agree on the sign at 300 °C, where they differ by up to 3.92 eV, or 41% of its mean size."}, "Al(C2H5)3": {"reaction": "6 Al3Ti(s) + Al(C2H5)3(g) → 6 TiC(s) + 19 Al(s) + 15/2 H2(g)", "electronic energy, and free energy at 200, 300 and 400 °C with each gas at 1 bar, in eV": {"rev-vdW-DF2": [-0.01, -5.24, -5.99, -6.75], "r²SCAN+rVV10": [0.39, -4.83, -5.59, -6.35], "optB88-vdW": [0.03, -5.2, -5.95, -6.71], "RPBE": [2.51, -2.72, -3.47, -4.23]}, "agreement": "The functionals agree on the sign at 300 °C, where they differ by up to 2.52 eV, or 48% of its mean size."}}, "decomposition_in_the_gas": {"method": "Single points in Gaussian bases in our DFT code, on PBE0-D3(BJ) structures, for the single steps that a search with the learned potential OrbMol-v2 found likeliest. Saddles have transition-state theory's rates, and bonds that break without one a ceiling, from rejoining at every collision. The rates are for 10 Pa of the vapour in 100 Pa of N2, and are forward ones alone, so less is lost where the products rejoin. Surfaces, chains and routes of several steps aren't counted, and can be far faster. Against 5 measured rates of silanes' and aluminium alkyls' eliminations at high pressure, the rates were off by a mean factor of 18.1 in ωB97M-V, 19.8 in PBE0-D3(BJ) and 86.0 in r²SCAN-D4. As free-energy barriers, in ωB97M-V, 8 differences between them of over 0.2 eV (0.68 on average) were 29% off, and 100% had the right sign. So ωB97M-V missed our pass mark (tenfold, with differences under 50% off and 85% right in sign). No transition metal's rate was checked, nor the slowing at low pressure. These rates aren't in the simulation.", "Ti(N(CH3)2)2Cl2": {"fastest_at_400_°C": "Ti(N(CH3)2)2Cl2 → Ti(CH3NCH2)Cl2 + HN(CH3)2", "log10 of the calculated channels' forward rate per second at 200, 300 and 400 °C": {"ωB97M-V": [-5.5, -2.4, -0.1], "PBE0-D3(BJ)": [-4.7, -1.2, 0.9], "r²SCAN-D4": [-6.1, -1.7, 0.5], "ωB97M(2)": [-5.4, -2.3, -0.1], "CCSD(T)": [-5.7, -2.2, 0.0]}}, "Al(C2H5)3": {"fastest_at_400_°C": "Al(C2H5)3 → AlH(C2H5)2 + C2H4", "log10 of the calculated channels' forward rate per second at 200, 300 and 400 °C": {"ωB97M-V": [-1.5, 1.0, 2.8], "PBE0-D3(BJ)": [-0.8, 1.6, 3.3], "r²SCAN-D4": [0.5, 2.6, 4.2], "ωB97M(2)": [-2.0, 0.6, 2.4], "CCSD(T)": [-1.8, 0.8, 2.6]}}}}, "simulated_growth": {"about": "Simulated every 25 °C. Growth is the metal's atoms a nm² in the last cycle, and counts from 0.15. It's unlimited, as in chemical vapour deposition, if it's over 30 or if a dose of the precursor by itself still deposits over a quarter as much after 200 to 1,900 s of it, on the shared steps, which lack any traps or routes that this cycle's add. That deposit may then still be changing, by tenfold or more. What one reactant deposits otherwise is named at about that share, and etching is a net loss of the metal. Such rates assume an endless supply of gas. Self-limited growth needn't be saturated, since the cycle may clear the residues that stop a reactant by itself. A window is where growth is self-limited, the metal's share of the deposit is within 9 at.% of the film's, the precursor doesn't go on depositing with its residues, and no foreign solid is named. One is named only if it's favoured at the end of every dose (in unlimited growth, of the precursor's), among the elements and the incomplete set of compounds, nearly all binary, that were calculated. The face also has to hold over one atom a nm² of each of its foreign elements, even if only in whole ligands, so a solid may be favoured within a window too. Of several, the one that gains most for each of its atoms is named, though another may be more stable. Where the cycles swing, and no solid passes that test in all of them, one that passes it in over half of them is named. All four functionals put every checked deposition from a halide, a carbonyl or RuO4 too far uphill, by about half of its enthalpy's mean size, so a lack of growth, or etching, may be false even where they agree.", "doubt": "Any metal from the precursor by itself grows at this compound face's rates, though it would soon cover the face, so such growth may be false. The precursor's carbon has no sink in the model's main runs, so any that stays shuts the face, and limits the growth by assumption. A lack of deposition by the precursor alone, or a window's upper end, is therefore no sign that it's stable. In the other limit, if its carbon can also become graphite with no barrier, which may be too easy, the precursor alone first goes on depositing at 300 °C in rev-vdW-DF2. Only bare C atoms and chains become graphite, so any other fragments can jam the face, and delay that by over 100 K. Near or below the simulated amounts of C*, DFT's layers rebuild the face or react, so their saturation is unsure, and a real face may go on reacting.", "rev-vdW-DF2": {"outcomes": {"50 to 250 °C": "no growth of Al3Ti, with solid TiC favoured", "275 to 300 °C": "no growth of Al3Ti, with solid C favoured", "325 to 350 °C": "no growth of Al3Ti, with solid C favoured; the co-reactant by itself, from the clean face, goes on depositing its own metal; the precursor by itself deposits more if its residues can form TiC", "375 to 650 °C": "the cycles deposit an excess of the co-reactant's metal, with solid C favoured; the co-reactant by itself, from the clean face, goes on depositing its own metal; the precursor by itself deposits more if its residues can form TiC"}, "°C": [100, 150, 200, 250, 300, 350, 400], "Ti in a cycle": [0, 0, 0, 0, 0, 0, 0], "Al in a cycle": [0, 0, 0, 0.021, 0, 0.53, 6.2], "Ti from the precursor alone, with no sink for its carbon": [0, 0, 0.028, 0, 0.0072, 0.021, 0.048], "the same if its residues can form solids": [0, 0.0051, 0.0083, 0.02, 0.065, 13, 57], "Ti from the precursor alone, if its residues can form solids, and its carbon graphite, with no barrier": [0, 0.007, 0, 0, 0.56, 47, 240], "atoms from Al(C2H5)3 alone, in one dose after a long exposure of the clean face": [0, 0, 0, 0, 0.075, 0.87, 6.9], "still_changing_in_the_last_cycle": "125 and 400 °C", "C left in broken ligands by its first dose": [4.3, 3.7, 4.5, 6.2, 7.8, 7.8, 7.8], "at_350_°C_where_the_cycles_give_no_growth": {"left_on_each_nm2": {"Al*": 9.2, "C*": 8.1, "Al(C2H5)*": 4.7, "N*": 3.6}, "most_limiting_step": "C2H2* → C2H2(g), in the dose and purge of Al(C2H5)3. Its barrier on the bare face is 2.27 eV. Made ten times faster both ways, it raises the growth a few cycles later from 1.7e-05 to 0.0016, the most of 1 tried that pile up no residue. Over the last 20 of 200 more cycles the mean growth is 0.0017 with that haste, and 2e-05 without."}}, "r²SCAN+rVV10": {"outcomes": {"50 to 250 °C": "no growth of Al3Ti, with solid TiC favoured", "275 to 300 °C": "no growth of Al3Ti, with solid C favoured", "325 °C": "no growth of Al3Ti, with solid C favoured; the co-reactant by itself, from the clean face, goes on depositing its own metal", "350 °C": "no growth of Al3Ti, with solid C favoured; the co-reactant by itself, from the clean face, goes on depositing its own metal; the precursor by itself deposits more if its residues can form TiC", "375 to 650 °C": "the cycles deposit an excess of the co-reactant's metal, with solid C favoured; the co-reactant by itself, from the clean face, goes on depositing its own metal; the precursor by itself deposits more if its residues can form TiC"}, "°C": [100, 150, 200, 250, 300, 350, 400], "Ti in a cycle": [0, 0.0075, 0, 0, 0, 0, 0], "Al in a cycle": [0, 0.0054, 0, 0.029, 0.048, 0.56, 5.6], "Ti from the precursor alone, with no sink for its carbon": [0, 0, 0.029, 0.0086, 0.025, 0, 0.013], "the same if its residues can form solids": [0, 0, 0.017, 0.022, 0.028, 0.66, 44], "Ti from the precursor alone, if its residues can form solids, and its carbon graphite, with no barrier": [0, 0, 0.021, 0.016, 0, 10, 140], "atoms from Al(C2H5)3 alone, in one dose after a long exposure of the clean face": [0, 0, 0, 0, 0.09, 1.1, 7.6], "still_changing_in_the_last_cycle": "150 and 300 °C", "C left in broken ligands by its first dose": [4.3, 4.3, 4.1, 5.3, 6.2, 7.7, 7.5], "at_350_°C_where_the_cycles_give_no_growth": {"left_on_each_nm2": {"C*": 9.0, "Al*": 5.3, "Al(C2H5)*": 4.8, "N*": 3.8}, "most_limiting_step": "C2H2* → C2H2(g), in the dose and purge of Al(C2H5)3. Its barrier on the bare face is 2.40 eV. Made ten times faster both ways, it raises the growth a few cycles later from 4.2e-05 to 0.0033, the most of 1 tried that pile up no residue. Over the last 20 of 200 more cycles the mean growth is 0.0034 with that haste, and 4.3e-05 without."}}, "optB88-vdW": {"outcomes": {"50 to 300 °C": "no growth of Al3Ti, with solid TiC favoured", "325 to 350 °C": "no growth of Al3Ti, with solid TiC favoured; the precursor by itself deposits more if its residues can form TiC", "375 °C": "no growth of Al3Ti, with solid C favoured; the precursor by itself deposits more if its residues can form TiC", "400 to 425 °C": "no growth of Al3Ti, with solid C favoured; the co-reactant by itself, from the clean face, goes on depositing its own metal; the precursor by itself deposits more if its residues can form TiC", "450 to 650 °C": "the cycles deposit an excess of the co-reactant's metal, with solid C favoured; the co-reactant by itself, from the clean face, goes on depositing its own metal; the precursor by itself deposits more if its residues can form TiC"}, "°C": [100, 150, 200, 250, 300, 350, 400], "Ti in a cycle": [0, 0.0075, 0, 0, 0, 0, 0], "Al in a cycle": [0, -0.0075, -0.031, 0, 0.019, 0.0078, 0.15], "Ti from the precursor alone, with no sink for its carbon": [0, 0, 0.028, 0.0078, 0, 0.011, 0.023], "the same if its residues can form solids": [0, 0, 0.024, 0.0082, 0.029, 7.6, 47], "Ti from the precursor alone, if its residues can form solids, and its carbon graphite, with no barrier": [0, 0, 0, 0, 0.28, 25, 150], "atoms from Al(C2H5)3 alone, in one dose after a long exposure of the clean face": [0, 0, 0, 0, 0, 0, 0.24], "still_changing_in_the_last_cycle": "200, 325 to 350, 400 and 450 °C", "C left in broken ligands by its first dose": [4.3, 4.2, 4.1, 6.2, 7.5, 8.1, 8.2], "at_400_°C_where_the_cycles_give_no_growth": {"left_on_each_nm2": {"Al*": 12, "C*": 8.5, "Al(C2H5)*": 4.7, "N*": 3.8}, "most_limiting_step": "The face is still slowly filling with C, of which the doses remove less than they bring."}}, "RPBE": {"outcomes": {"50 to 175 °C": "no growth of Al3Ti, with solid TiC favoured", "200 to 300 °C": "no growth of Al3Ti", "325 to 350 °C": "no growth of Al3Ti; the co-reactant by itself, from the clean face, goes on depositing its own metal", "375 to 650 °C": "the cycles deposit an excess of the co-reactant's metal; the co-reactant by itself, from the clean face, goes on depositing its own metal"}, "°C": [100, 150, 200, 250, 300, 350, 400], "Ti in a cycle": [0, 0, 0, 0, 0, 0, 0], "Al in a cycle": [0, 0, 0, 0, 0.035, 0.46, 2.9], "Ti from the precursor alone, with no sink for its carbon": [0, 0, 0, 0, 0, 0, 0], "Ti from the precursor alone, if its residues can form solids, and its carbon graphite, with no barrier": [0, 0, 0, 0, 0, 0, 0], "atoms from Al(C2H5)3 alone, in one dose after a long exposure of the clean face": [0, 0.0095, 0, 0, 0.055, 0.46, 2.9], "still_changing_in_the_last_cycle": "300 °C", "C left in broken ligands by its first dose": [0, 0, 0, 0, 0, 0, 0], "at_350_°C_where_the_cycles_give_no_growth": {"left_on_each_nm2": {"Al*": 9.3, "C*": 0.074}, "most_limiting_step": "Ti(N(CH3)2)2Cl2* → Ti(N(CH3)2)2Cl* + Cl*, in the dose and purge of Ti(N(CH3)2)2Cl2. Its barrier on the bare face is 0.40 eV. Made ten times faster both ways, it raises the growth a few cycles later from 2.5e-06 to 2e-05, the most of 34 tried that pile up no residue. Over the last 20 of 200 more cycles the mean growth is 2e-05 with that haste, and 2.5e-06 without."}}, "rev-vdW-DF2, if every adsorbate crowds every other": {"50 to 250 °C": "no growth of Al3Ti, with solid TiC favoured", "275 °C": "no growth of Al3Ti, with solid C favoured", "300 °C": "no growth of Al3Ti, with solid C favoured; the co-reactant by itself, from the clean face, goes on depositing its own metal", "325 °C": "growth, with solid TiC favoured; the co-reactant by itself, from the clean face, goes on depositing its own metal; the precursor by itself deposits more if its residues can form TiC", "350 °C": "no growth of Al3Ti, with solid AlN favoured; the co-reactant by itself, from the clean face, goes on depositing its own metal; the precursor by itself deposits more if its residues can form TiC", "375 °C": "the cycles deposit an excess of the co-reactant's metal, with solid AlN favoured; the co-reactant by itself, from the clean face, goes on depositing its own metal; the precursor by itself deposits more if its residues can form TiC", "400 °C": "growth, off the film's composition, with solid C favoured; the co-reactant by itself, from the clean face, goes on depositing its own metal; the precursor by itself deposits more if its residues can form TiC", "425 °C": "growth, off the film's composition, with solid C favoured; a dose converts or removes nearly all of the main solid within reach, so the amounts may depend on that assumed depth; the co-reactant by itself, from the clean face, goes on depositing its own metal; the precursor by itself deposits more if its residues can form TiC", "450 to 550 °C": "the cycles deposit an excess of the co-reactant's metal, off the film's composition, with solid C favoured; a dose converts or removes nearly all of the main solid within reach, so the amounts may depend on that assumed depth; the co-reactant by itself, from the clean face, goes on depositing its own metal; the precursor by itself deposits more if its residues can form TiC", "575 to 600 °C": "unlimited growth, off the film's composition, with solid TiC favoured; a dose converts or removes nearly all of the main solid within reach, so the amounts may depend on that assumed depth; the co-reactant by itself, from the clean face, goes on depositing its own metal; the precursor by itself deposits more if its residues can form TiC", "625 to 650 °C": "unlimited growth, off the film's composition, with solid C favoured; the co-reactant by itself, from the clean face, goes on depositing its own metal; the precursor by itself deposits more if its residues can form TiC"}, "rev-vdW-DF2, if a metal atom can join or leave the film with one halogen, as at a kink": {"50 to 175 °C": "no growth of Al3Ti, with solid TiC favoured", "200 to 250 °C": "no growth of Al3Ti, with solid TiC favoured; the precursor by itself deposits more if its residues can form TiC", "275 to 300 °C": "no growth of Al3Ti, with solid C favoured; the precursor by itself deposits more if its residues can form TiC", "325 to 350 °C": "no growth of Al3Ti, with solid C favoured; the co-reactant by itself, from the clean face, goes on depositing its own metal; the precursor by itself deposits more if its residues can form TiC", "375 to 650 °C": "the cycles deposit an excess of the co-reactant's metal, with solid C favoured; the co-reactant by itself, from the clean face, goes on depositing its own metal; the precursor by itself deposits more if its residues can form TiC"}}, "one_simulated_cycle": {"about": "Cycle 100 of rev-vdW-DF2's simulation at 400 °C, on each nm². Only the largest amounts are given.", "doses": [{"dose": "Ti(N(CH3)2)2Cl2", "gases_given_off_less_taken_up": {"H2(g)": 0.53, "C2H2(g)": 0.33, "C2H4(g)": 0.062, "Al(C2H5)3(g)": 0.055}, "left_after_its_purge": {"C*": 9.9, "Al*": 9.4, "Al(C2H5)*": 2.7, "N*": 1.1, "C2*": 0.27}, "change_in_solids": {"Al(s)": 0.52}}, {"dose": "Al(C2H5)3", "gases_given_off_less_taken_up": {"H2(g)": 24, "C2H2(g)": 15, "Al(C2H5)3(g)": -6.2, "C2H4(g)": 2.8, "HCN(g)": 0.013, "C2H6(g)": 0.0078}, "left_after_its_purge": {"C*": 9.9, "Al*": 9.4, "Al(C2H5)*": 3.2, "N*": 1.1, "C2*": 0.27}, "change_in_solids": {"Al(s)": 5.6}}], "atoms_still_piling_up_in_each_cycle": {"C": 0.0084}}, "simulated_window_up_to_400_°C": {"rev-vdW-DF2": "none", "r²SCAN+rVV10": "none", "optB88-vdW": "none", "RPBE": "none", "agreement": "No functional has one.", "rev-vdW-DF2, if every adsorbate crowds every other": "none", "rev-vdW-DF2, if a metal atom can join or leave the film with one halogen, as at a kink": "none"}}